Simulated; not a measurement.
{"formula": "Hf(CN2)2", "space_group": "Pbcn", "property": "electronic permittivity and Born charges", "method": {"name": "HSE06 perturbation theory, with the ions held, on the structure from r²SCAN", "program": "dft", "known_error": "In our tests of HSE06 on 19 crystals without moments, the electronic permittivity was typically 2% from the measured one, and at worst 35% too low."}, "notes": ["Those differ slightly, which adds to the error of any difference between the runs, and can by itself fail a check.", "The indices and the reflectance, at normal incidence, hold well below the gap and above the vibrations, and the polarisability is by Clausius and Mossotti's relation. A single permittivity is a mean over directions, and the single index and the reflectance follow from the mean electronic permittivity. The principal indices are listed lowest first, and the birefringence is their spread.", "Tensors have x along a and y in the plane of a and b, and a Born tensor is that of the atom at its site's listed position, with a row for each direction of the field. An element's sites are numbered in the structure's order.", "The structure's stability wasn't tested in HSE06.", "The values leave out spin–orbit coupling.", "The remaining notes are on the crystal's structure and ground state.", "The gap in r²SCAN is typically 20 to 30% too narrow, by our tests."], "caution": "Some of these results are doubtful; see the notes after them.", "structure": {"cell": {"a": 9.234, "b": 8.236, "c": 5.945}, "sites": [["Hf", "4c", 0, 0.1135, 0.25], ["C", "8d", 0.2353, 0.1449, 0.6118], ["N", "8d", 0.1208, 0.0744, 0.5607], ["N", "8d", 0.1546, 0.2872, 0.1579]], "relaxed_in": "r²SCAN", "starting_structure": "a calculated one from the Open Quantum Materials Database"}, "values": {"electronic_permittivity": 3.86, "refractive_index": 1.96, "principal_refractive_indices": [1.72, 1.865, 2.265], "birefringence": 0.545, "reflectance_below_the_gap": 0.106, "electronic_polarisability_Å3_per_formula_unit": 13.2, "electronic_permittivity_tensor": [[5.13, 0, 0], [0, 3.48, 0], [0, 0, 2.96]], "born_charges_e": [{"site": "Hf", "mean": 6.43, "tensor": [[8.01, 0, -0.07], [0, 6.08, 0], [-0.47, 0, 5.19]]}, {"site": "C", "mean": 2.37, "tensor": [[4.71, 2.53, 1.25], [2.73, 1.69, 0.77], [1.48, 0.83, 0.7]]}, {"site": "N1", "mean": -3.04, "tensor": [[-4.39, -1.76, -1.17], [-2.01, -2.43, 0.17], [-1.07, 0.12, -2.31]]}, {"site": "N2", "mean": -2.54, "tensor": [[-4.32, -2.57, 1.1], [-2.3, -2.3, 0.64], [1.23, 0.86, -0.98]]}]}, "ground_state": {"method": "r²SCAN", "program": "dft", "energy_above_hull_meV_per_atom": 25, "magnetic_order": "none"}, "notes_on_the_results": {"notes": ["The field's k-mesh was a little too coarse. So HSE06's response is corrected by two thirds of the change that r²SCAN shows from that mesh to a converged one, since HSE06's electronic permittivity changed by about that share in our tests. Uncorrected, the mean electronic permittivity is 3.79."]}, "run_times": {"this_property": ["HSE06 single point (28 atoms, 8 k-points): 19 s on 16 vCPUs (AMD EPYC).", "HSE06 DFPT permittivity and Born charges with their ground state (28 atoms, 8 k-points): 17 min on 16 vCPUs (AMD EPYC).", "r²SCAN DFPT permittivity and Born charges with their ground state (28 atoms, 8 k-points): 98 s on 16 vCPUs (AMD EPYC).", "r²SCAN DFPT permittivity and Born charges with their ground state (28 atoms, 24 k-points, further k-points of its own for the field's response): 27 s on 16 vCPUs (AMD EPYC).", "Together these used 5.3 vCPU-hours."]}}